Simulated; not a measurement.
{"formula": "K3H2I3", "space_group": "C2/m", "property": "refractive index and optical absorption", "method": {"name": "r²SCAN with spin–orbit coupling, by independent particles, with the shift that would give HSE06's gap without the coupling, and without excitons, local fields or phonons", "program": "dft", "known_error": "In our tests it missed 15 measured gaps of compounds of Tl, Pb or Bi by 0.4 eV on average, mostly too low, and eight refractive indices were 4% too high."}, "notes": ["Each transition is smeared by 0.1 eV, which limits how well an onset is placed.", "The onsets rest on HSE06's gap, which is too narrow in such halides, and leave out excitons, which lower a real edge and so take back part of that error. In our tests on five, that gap lay from 1.5 eV under the measured edge of absorption to 0.3 above it.", "The remaining notes are on the crystal's structure and ground state.", "The gap in r²SCAN+rVV10 is typically 20 to 30% too narrow, by our tests.", "With spin–orbit coupling a gap in r²SCAN+rVV10 is usually too narrow, so it needn't be nearer the real one than the gap without."], "values": {"refractive_index_at_long_wavelengths": 1.67, "electronic_permittivity": 2.78, "refractive_index_at_589_nm": 1.7, "refractive_index_at_589_nm_by_polarisation": {"at 18° from c": 1.69, "along b": 1.7, "at 28° from a": 1.72}, "birefringence_at_long_wavelengths": 0.03, "birefringence_at_589_nm": 0.032, "abbe_number": 26, "onset_of_direct_absorption_at_1_per_μm_eV": 5.03, "onset_above_band_gap_eV": 0.02, "onset_of_direct_absorption_at_10_per_μm_eV": 5.75, "direct_absorption_at_589_nm_per_μm": 0, "efficiency_of_an_ideal_solar_cell_0.5_μm_thick_by_direct_absorption_percent": 0.0}, "structure": {"cell": {"a": 6.993, "b": 6.95, "c": 12.309, "beta": 100.87}, "sites": [["K", "2a", 0, 0, 0], ["K", "4i", 0.4021, 0, 0.713], ["H", "4i", 0.4491, 0, 0.4834], ["I", "2b", 0, 0.5, 0], ["I", "4i", 0.0952, 0, 0.2921]], "relaxed_in": "r²SCAN+rVV10", "starting_structure": "a calculated one from the Alexandria database"}, "ground_state": {"method": "r²SCAN+rVV10", "program": "dft", "energy_above_hull_meV_per_atom": 38, "magnetic_order": "none"}, "notes_on_the_results": {"notes": ["Every transition is moved up by 0.37 eV, which without the coupling would make the least direct gap 5.33 eV, as in HSE06. The coupling narrows r²SCAN's least direct gap by 0.31 eV, to 4.66 eV, which the shift makes 5.03 eV. It narrows r²SCAN's band gap by 0.29 eV, and the same change turns the 5.30 eV in HSE06 into 5.01 eV.", "The polarisations' onsets lie close together: their spread, from where one reaches 1 per μm to where all do, is 0.04 eV.", "Up to 12 eV, the mean ε₂, smoothed by 0.1 eV, has peaks of 4.1 at 7.3 eV, 4.1 at 8.5 eV and 1.1 at 11.7 eV.", "Without the coupling, by the same functional and shift, absorption would reach 1 per μm at 5.33 eV, which is 0.03 eV above its band gap of 5.30 eV; the index at 589 nm would be 1.70; the Abbe number would be 27.0; a film's efficiency would be 0.0%.", "The remaining notes are on the crystal's structure and ground state.", "The crystal's relaxation began in space group P-1 with 8 atoms in the primitive cell, and ended within 0.03 Å of the higher symmetry of space group C2/m."]}, "run_times": {"this_property": ["r²SCAN single point (8 atoms, 36 k-points): 11 s on 4 vCPUs (Intel Xeon).", "r²SCAN single point (8 atoms, 160 k-points): 5 s on 16 vCPUs (AMD EPYC).", "r²SCAN single point with band energies (8 atoms, 36 k-points, bands at 154 k-points): 14 s on 16 vCPUs (Intel Xeon).", "r²SCAN single point with band energies (8 atoms, 36 k-points, bands at 29 k-points): 11 s on 4 vCPUs (Intel Xeon).", "HSE06 single point with band energies (8 atoms, 24 k-points, bands at 4 k-points): 6 s on 16 vCPUs (AMD EPYC).", "r²SCAN+SOC single point with band energies (8 atoms, 36 k-points, with a search for the band edges over many further k-points): 6 s on 16 vCPUs (AMD EPYC).", "r²SCAN+SOC single point with independent-particle optics (8 atoms, 96 k-points, 768-point k-mesh for the optics, 182 bands): 8.9 min on 16 vCPUs (Intel Xeon).", "r²SCAN single point with independent-particle optics (8 atoms, 96 k-points, 768-point k-mesh for the optics, 91 bands): 28 s on 16 vCPUs (AMD EPYC).", "r²SCAN single point with independent-particle optics (8 atoms, 60 k-points, 30-point k-mesh for the optics, 91 bands, k·p interpolation between the k-points): 54 s on 4 vCPUs (Intel Xeon).", "Together these used 2.7 vCPU-hours."]}}